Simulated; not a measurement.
{"formula": "SrMnGa2Ge", "space_group": "P4/mmm", "property": "altermagnetism and spin splitting", "method": {"name": "r²SCAN", "program": "dft", "known_error": "Its classing of a given order agreed with a second analysis for all 137 antiferromagnets in our tests, so it is as sure as the calculated order and structure."}, "notes": ["The remaining notes are on the crystal's structure and ground state.", "r²SCAN can give a metal moments that are too large, or that the real one lacks, and can choose the wrong order."], "structure": {"cell": {"a": 4.728, "c": 4.701}, "sites": [["Sr", "1a", 0, 0, 0], ["Mn", "1d", 0.5, 0.5, 0.5], ["Ga", "2e", 0, 0.5, 0.5], ["Ge", "1c", 0.5, 0.5, 0]], "relaxed_in": "r²SCAN", "starting_structure": "a calculated one from the Alexandria database"}, "values": {"is_altermagnet": false, "largest_spin_moment_within_a_sphere_μB": 2.42}, "ground_state": {"method": "r²SCAN", "program": "dft", "energy_above_hull_meV_per_atom": 197, "magnetic_order": "antiferromagnetic"}, "notes_on_the_results": {"notes": ["In the calculated order, spins are opposed in all of the Mn–Mn pairs at 4.70 Å and in all at 4.73 Å. The real crystal's pattern can be another.", "It isn't an altermagnet, since a translation takes one spin's atoms to the other's, which makes the two spins' bands the same at every k-point. None of the orders that were searched is one."]}}